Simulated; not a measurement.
{"material": "ErPt₂ on Si(001)", "family": "metallic compounds on silicon and germanium", "design": {"semiconductor": "Si", "face": "(001)", "contact": "ErPt2"}, "name": "ErPt₂ on Si(001)", "semiconductor": "Si", "semiconductor_face": "(001)", "contact": "ErPt2", "contact_structure": "relaxed from COD 1524291", "contact_space_group": "Fd-3m", "spin": "none, so any magnetic order is left out", "terminating_element": null, "segregated_element": null, "method": "Periodic cells of alternating semiconductor and contact, each with two interfaces and its own orientation of the contact, which takes the strain. The learned potential PET-MAD chose each cell's endings and arrangement. Our DFT code then relaxed all but the semiconductor's middle in r²SCAN (PAW, 480 eV). A barrier joins r²SCAN's Fermi level to the bulk's HSE06 band edges through the electrostatic potential in that middle, with spin–orbit coupling in the valence edge. It and the interface energy are means of the cell's two interfaces. The interface energy is against the bulk semiconductor and the strained contact, whose strain energy is the learned potential's, at the chemical potentials given, which are in the middle of any range that is left free, and against the pure element for any added atoms. That with no reservoir has each cell at the potentials that favour it least, of those that the two crystals allow. A relaxation has settled once its forces are under 0.12 eV/Å and the next step promises under 0.03 eV, or once they are under 0.35 eV/Å and two steps have gained under 0.03 eV.", "check_against_measurements": {"summary": "This method failed its comparison with measurements on such contacts. Against published barriers of 12 compound contacts on Si and Ge, half of them sputtered nitrides and most with one reading, it was 0.30 eV off (root mean square). The difference between two contacts was 0.36 eV off, which is worse than the 0.26 eV of predicting none, and had the right sign in only 7 of 18 pairs that differ by 0.2 eV or more. Three of the nitrides, including the worst miss, had an amorphous layer at the interface, which the calculation lacks, but it fails without them too. SiGe and interface energies are unchecked. So these values are this method's, and aren't known to be a real contact's.", "properties": {}}, "known_limit": "Where our DFT code holds a lanthanide's 4f shell in the core, it uses pslibrary's PAW files with an added f projector. That projector was set by agreement with VASP, so a repeat in VASP isn't wholly independent.", "notes": ["the 4f electrons of Er are held in the core, as for a trivalent atom", "every interface is clean and at 0 K; the search lets the outer 3 to 4 Å of each crystal mix, which for a reactive metal can take up most or all of the contact, as that may be only 11 Å thick", "the search is short and can miss the lowest arrangement, and the barriers have no image lowering or band bending", "the k-mesh is shifted to leave out the zone's centre, so states at a band's very edge aren't sampled; a negative barrier means that the Fermi level lies in the band, and its size is rough", "VASP supplied the band edges' small steps from the k-mesh to the true extrema, and the spin–orbit shift", "the learned potential was given Y in place of Er"], "caution": "Some of these results are doubtful; see the notes after them.", "electron_barrier_eV": 0.62, "hole_barrier_eV": 0.5, "hse06_band_gap_eV": 1.12, "interface_energy_J_per_m2": -0.04, "interface_energy_with_no_reservoir_J_per_m2": 0.2, "values_are": "means over the cells", "cells_without_a_result": 0, "barrier_standard_error_eV": 0.1, "barrier_standard_error_is": "from the 0.14 eV by which such a contact's cells usually scatter", "chemical_potentials_against_the_elements_eV": {"Si": 0.0, "Er": -1.82, "Pt": -0.91}, "cells": [{"contact_face": "(100)", "contact_strains_percent": [1.2, 1.2], "area_angstrom2": 59.2, "formula": "Er12Pt28Si72", "electron_barrier_eV": 0.61, "hole_barrier_eV": 0.51, "interface_energy_J_per_m2": -0.03, "rough_electron_barriers_at_the_semiconductors_upper_and_lower_faces_from_the_field_in_its_middle_eV": [0.67, 0.54], "k_mesh": [4, 4, 1], "largest_force_eV_per_angstrom": 0.055, "relaxation_settled": true, "thickest_mixed_layer_angstrom": 2.3, "contact_atoms": 40, "contact_atoms_over_3.6_angstrom_from_the_semiconductors": 16, "structure_from_the_learned_potential": {"lattice_angstrom": [[7.693, 0.0, 0.0], [0.0, 7.693, 0.0], [3.716, -1.983, 36.365]], "species": ["Er", "Er", "Pt", "Pt", "Pt", "Pt", "Er", "Er", "Si", "Si", "Pt", "Si", "Si", "Pt", "Pt", "Pt", "Si", "Si", "Si", "Si", "Si", "Si", "Si", "Si", "Si", "Si", "Si", "Si", "Si", "Si", "Si", "Si", "Si", "Si", "Si", "Si", "Si", "Si", "Si", "Si", "Si", "Si", "Si", "Si", "Si", "Si", "Si", "Si", "Si", "Si", "Si", "Si", "Si", "Si", "Si", "Si", "Si", "Si", "Si", "Si", "Si", "Si", "Si", "Si", "Si", "Si", "Si", "Si", "Si", "Si", "Si", "Si", "Si", "Si", "Si", "Si", "Si", "Si", "Si", "Si", "Pt", "Si", "Pt", "Si", "Pt", "Si", "Pt", "Si", "Er", "Er", "Pt", "Pt", "Pt", "Pt", "Er", "Er", "Pt", "Pt", "Pt", "Pt", "Er", "Er", "Pt", "Pt", "Pt", "Pt", "Er", "Er", "Pt", "Pt", "Pt", "Pt"], "cartesian_positions_angstrom": [[3.188, 0.658, -15.494], [6.84, 4.449, -15.41], [5.88, 1.572, -14.607], [0.197, 7.403, -14.537], [2.27, 5.546, -14.228], [4.152, 3.679, -14.125], [1.294, 2.643, -13.41], [5.067, 6.404, -13.168], [0.326, 5.587, -12.856], [2.093, 7.477, -12.813], [3.777, 1.395, -12.62], [6.208, 1.659, -12.304], [4.488, 3.788, -11.707], [6.96, 3.852, -11.636], [0.086, 7.696, -11.612], [5.18, 0.025, -10.545], [3.879, 5.718, -10.316], [3.811, 1.976, -10.21], [-0.022, 5.732, -10.23], [-0.012, 2.036, -10.205], [1.948, 5.733, -8.943], [5.759, 5.801, -8.856], [1.911, 1.956, -8.859], [5.79, 1.937, -8.801], [1.933, 7.671, -7.555], [1.928, 3.866, -7.488], [5.77, 7.7, -7.435], [5.752, 3.872, -7.463], [3.839, 3.851, -6.113], [3.826, -0.001, -6.131], [-0.001, 3.851, -6.127], [0.032, -0.006, -6.13], [3.846, 5.77, -4.76], [3.846, 1.923, -4.76], [0.0, 5.77, -4.76], [0.0, 1.923, -4.76], [5.77, 1.923, -3.4], [5.77, 5.77, -3.4], [1.923, 1.923, -3.4], [1.923, 5.77, -3.4], [5.77, 3.846, -2.04], [5.77, 7.693, -2.04], [1.923, 3.846, -2.04], [1.923, 7.693, -2.04], [0.0, 0.0, -0.68], [0.0, 3.846, -0.68], [3.846, 0.0, -0.68], [3.846, 3.846, -0.68], [0.0, 1.923, 0.68], [0.0, 5.77, 0.68], [3.846, 1.923, 0.68], [3.846, 5.77, 0.68], [1.923, 5.77, 2.04], [1.923, 1.923, 2.04], [5.77, 5.77, 2.04], [5.77, 1.923, 2.04], [1.923, 7.693, 3.4], [1.923, 3.846, 3.4], [5.77, 7.693, 3.4], [5.77, 3.846, 3.4], [3.846, 3.846, 4.76], [3.846, 0.0, 4.76], [0.0, 3.846, 4.76], [0.0, 0.0, 4.76], [3.871, 5.767, 6.094], [3.843, 1.929, 6.182], [7.674, 5.768, 6.119], [7.69, 1.918, 6.104], [1.945, 5.778, 7.397], [5.828, 1.901, 7.522], [5.755, 5.762, 7.506], [1.857, 1.935, 7.527], [1.922, 7.632, 8.838], [5.769, 3.827, 8.881], [1.804, 3.936, 8.843], [5.842, -0.022, 8.887], [3.725, 3.523, 10.076], [0.053, 7.119, 10.196], [3.907, -0.066, 10.191], [7.74, 4.625, 10.311], [2.377, 1.688, 10.754], [3.916, 5.57, 11.479], [5.653, 3.846, 11.413], [0.683, 0.824, 12.186], [0.53, 3.507, 12.405], [6.049, 1.742, 12.672], [4.331, 0.087, 12.616], [1.952, 5.356, 12.683], [6.661, 6.173, 13.05], [3.188, 2.648, 13.318], [1.765, 7.301, 13.997], [5.859, 3.545, 14.338], [0.053, 1.62, 14.514], [3.839, 5.457, 14.258], [0.967, 4.396, 15.35], [5.021, 0.587, 15.384], [3.89, 3.572, 16.22], [0.202, 7.269, 16.29], [5.795, 5.538, 16.2], [2.238, 1.387, 16.154], [6.762, 2.588, 17.262], [3.008, 6.334, 17.096], [-0.024, 5.287, 18.134], [4.056, 1.695, 18.174], [1.91, 3.354, 18.053], [5.943, 7.406, 18.191], [1.087, 0.598, 18.948], [4.862, 4.455, 19.156], [0.187, 3.474, 20.162], [3.938, 7.43, 20.008], [2.088, 5.414, 19.805], [5.92, 1.596, 20.186]]}, "structure_relaxed_in_r2scan": {"lattice_angstrom": [[7.693, 0.0, 0.0], [0.0, 7.693, 0.0], [3.705, -2.01, 36.274]], "species": ["Er", "Er", "Pt", "Pt", "Pt", "Pt", "Er", "Er", "Si", "Si", "Pt", "Si", "Si", "Pt", "Pt", "Pt", "Si", "Si", "Si", "Si", "Si", "Si", "Si", "Si", "Si", "Si", "Si", "Si", "Si", "Si", "Si", "Si", "Si", "Si", "Si", "Si", "Si", "Si", "Si", "Si", "Si", "Si", "Si", "Si", "Si", "Si", "Si", "Si", "Si", "Si", "Si", "Si", "Si", "Si", "Si", "Si", "Si", "Si", "Si", "Si", "Si", "Si", "Si", "Si", "Si", "Si", "Si", "Si", "Si", "Si", "Si", "Si", "Si", "Si", "Si", "Si", "Si", "Si", "Si", "Si", "Pt", "Si", "Pt", "Si", "Pt", "Si", "Pt", "Si", "Er", "Er", "Pt", "Pt", "Pt", "Pt", "Er", "Er", "Pt", "Pt", "Pt", "Pt", "Er", "Er", "Pt", "Pt", "Pt", "Pt", "Er", "Er", "Pt", "Pt", "Pt", "Pt"], "cartesian_positions_angstrom": [[3.24, 0.642, -15.505], [6.802, 4.431, -15.367], [5.88, 1.613, -14.645], [0.174, 7.402, -14.508], [2.282, 5.579, -14.283], [4.16, 3.701, -14.096], [1.368, 2.675, -13.5], [5.033, 6.426, -13.151], [0.383, 5.583, -12.879], [2.092, 7.457, -12.838], [3.778, 1.379, -12.606], [6.232, 1.646, -12.359], [4.544, 3.792, -11.719], [7.016, 3.84, -11.718], [0.079, 7.679, -11.617], [5.183, 0.01, -10.529], [3.901, 5.68, -10.325], [3.806, 2.01, -10.219], [0.029, 5.696, -10.247], [-0.079, 2.013, -10.202], [1.977, 5.686, -8.938], [5.806, 5.808, -8.862], [1.886, 1.934, -8.891], [5.751, 1.958, -8.786], [1.938, 7.654, -7.576], [1.916, 3.83, -7.489], [5.78, 7.708, -7.436], [5.743, 3.886, -7.455], [3.825, 3.851, -6.111], [3.824, -0.003, -6.135], [-0.004, 3.854, -6.121], [0.045, -0.007, -6.133], [3.846, 5.77, -4.76], [3.846, 1.923, -4.76], [0.0, 5.77, -4.76], [0.0, 1.923, -4.76], [5.77, 1.923, -3.4], [5.77, 5.77, -3.4], [1.923, 1.923, -3.4], [1.923, 5.77, -3.4], [5.77, 3.846, -2.04], [5.77, 7.693, -2.04], [1.923, 3.846, -2.04], [1.923, 7.693, -2.04], [0.0, 0.0, -0.68], [0.0, 3.846, -0.68], [3.846, 0.0, -0.68], [3.846, 3.846, -0.68], [0.0, 1.923, 0.68], [0.0, 5.77, 0.68], [3.846, 1.923, 0.68], [3.846, 5.77, 0.68], [1.923, 5.77, 2.04], [1.923, 1.923, 2.04], [5.77, 5.77, 2.04], [5.77, 1.923, 2.04], [1.923, 7.693, 3.4], [1.923, 3.846, 3.4], [5.77, 7.693, 3.4], [5.77, 3.846, 3.4], [3.846, 3.846, 4.76], [3.846, 0.0, 4.76], [0.0, 3.846, 4.76], [0.0, 0.0, 4.76], [3.854, 5.769, 6.093], [3.842, 1.926, 6.189], [7.65, 5.774, 6.129], [7.69, 1.917, 6.1], [1.928, 5.782, 7.403], [5.831, 1.904, 7.527], [5.72, 5.772, 7.519], [1.852, 1.922, 7.534], [1.897, 7.628, 8.868], [5.784, 3.835, 8.877], [1.783, 3.929, 8.835], [5.787, -0.009, 8.912], [3.73, 3.568, 10.047], [0.009, 7.083, 10.195], [3.845, 0.068, 10.244], [7.718, 4.616, 10.319], [2.346, 1.819, 10.868], [3.967, 5.616, 11.56], [5.628, 3.835, 11.425], [0.632, 0.794, 12.177], [0.533, 3.547, 12.463], [6.094, 1.772, 12.7], [4.419, 0.087, 12.66], [1.978, 5.346, 12.708], [6.674, 6.139, 13.065], [3.2, 2.618, 13.383], [1.724, 7.283, 13.97], [5.892, 3.59, 14.325], [0.089, 1.689, 14.572], [3.844, 5.465, 14.273], [1.037, 4.416, 15.383], [5.077, 0.557, 15.402], [3.939, 3.594, 16.215], [0.272, 7.3, 16.29], [5.817, 5.564, 16.172], [2.324, 1.366, 16.116], [6.766, 2.631, 17.182], [3.085, 6.352, 17.103], [0.01, 5.242, 18.065], [4.132, 1.686, 18.134], [1.952, 3.3, 18.017], [5.994, 7.358, 18.176], [1.076, 0.586, 18.879], [4.879, 4.388, 19.19], [0.23, 3.467, 20.108], [3.96, 7.43, 19.944], [2.137, 5.411, 19.7], [5.995, 1.559, 20.12]]}}, {"contact_face": "(111)", "contact_strains_percent": [1.2, -2.6], "area_angstrom2": 74.0, "formula": "Er20Pt40Si90", "electron_barrier_eV": 0.64, "hole_barrier_eV": 0.48, "interface_energy_J_per_m2": -0.06, "k_mesh": [6, 2, 1], "largest_force_eV_per_angstrom": 0.051, "relaxation_settled": true, "thickest_mixed_layer_angstrom": 2.3, "contact_atoms": 60, "contact_atoms_over_3.6_angstrom_from_the_semiconductors": 30, "structure_from_the_learned_potential": {"lattice_angstrom": [[3.846, 3.846, 0.0], [-11.539, 7.693, 0.0], [4.198, -1.6, 39.187]], "species": ["Er", "Er", "Er", "Pt", "Pt", "Pt", "Er", "Er", "Er", "Pt", "Pt", "Si", "Pt", "Si", "Si", "Si", "Pt", "Si", "Er", "Si", "Pt", "Si", "Si", "Si", "Si", "Si", "Si", "Si", "Si", "Si", "Si", "Si", "Si", "Si", "Si", "Si", "Si", "Si", "Si", "Si", "Si", "Si", "Si", "Si", "Si", "Si", "Si", "Si", "Si", "Si", "Si", "Si", "Si", "Si", "Si", "Si", "Si", "Si", "Si", "Si", "Si", "Si", "Si", "Si", "Si", "Si", "Si", "Si", "Si", "Si", "Si", "Si", "Si", "Si", "Si", "Si", "Si", "Si", "Si", "Si", "Si", "Si", "Si", "Si", "Si", "Si", "Si", "Si", "Si", "Si", "Si", "Si", "Si", "Si", "Si", "Si", "Si", "Si", "Si", "Si", "Si", "Si", "Pt", "Pt", "Pt", "Er", "Pt", "Pt", "Si", "Si", "Pt", "Pt", "Pt", "Si", "Er", "Er", "Er", "Pt", "Pt", "Pt", "Er", "Er", "Er", "Pt", "Pt", "Pt", "Pt", "Pt", "Pt", "Pt", "Pt", "Pt", "Er", "Er", "Er", "Pt", "Pt", "Pt", "Er", "Er", "Er", "Pt", "Pt", "Pt", "Pt", "Pt", "Pt", "Pt", "Pt", "Pt"], "cartesian_positions_angstrom": [[-3.599, 3.043, -15.579], [1.646, 1.805, -15.44], [-4.797, 8.419, -15.349], [-1.438, 1.023, -14.631], [-2.7, 6.232, -14.673], [-7.674, 7.701, -14.537], [-0.744, 3.907, -14.353], [-5.489, 5.27, -13.997], [-7.076, 10.466, -13.788], [-3.118, 2.506, -12.833], [0.773, 1.753, -12.68], [-3.754, 7.355, -12.76], [-8.121, 5.858, -12.518], [1.639, 4.002, -12.564], [-8.764, 8.229, -12.448], [-1.667, 6.122, -12.494], [-0.696, 4.074, -11.456], [-0.37, 0.238, -11.194], [-6.172, 7.592, -11.3], [-3.103, 4.041, -11.025], [-3.638, 6.295, -10.56], [-7.824, 9.662, -10.324], [-3.759, 8.9, -10.262], [-0.065, 2.235, -10.082], [0.055, 5.853, -9.976], [-5.535, 5.721, -9.025], [-5.742, 9.527, -8.957], [1.899, 1.956, -8.828], [-1.979, 5.876, -8.822], [-1.892, 1.92, -8.663], [-5.813, 7.629, -7.566], [-9.615, 7.642, -7.571], [-5.736, 3.922, -7.474], [-1.943, 3.923, -7.448], [1.958, 3.817, -7.394], [3.897, 3.83, -6.111], [-3.868, 7.711, -6.169], [-7.702, 7.669, -6.157], [-0.007, 3.853, -6.105], [-3.846, 3.859, -6.091], [0.0, 1.923, -4.76], [-7.693, 5.77, -4.76], [-7.693, 9.616, -4.76], [0.0, 5.77, -4.76], [-3.846, 5.77, -4.76], [-5.77, 9.616, -3.4], [-1.923, 5.77, -3.4], [-5.77, 5.77, -3.4], [1.923, 1.923, -3.4], [-1.923, 1.923, -3.4], [-9.616, 7.693, -2.04], [-1.923, 7.693, -2.04], [-5.77, 7.693, -2.04], [1.923, 3.846, -2.04], [-1.923, 3.846, -2.04], [-3.846, 7.693, -0.68], [0.0, 3.846, -0.68], [-3.846, 3.846, -0.68], [-7.693, 7.693, -0.68], [3.846, 3.846, -0.68], [-7.693, 5.77, 0.68], [0.0, 5.77, 0.68], [-3.846, 5.77, 0.68], [-7.693, 9.616, 0.68], [0.0, 1.923, 0.68], [-1.923, 5.77, 2.04], [1.923, 1.923, 2.04], [-1.923, 1.923, 2.04], [-5.77, 5.77, 2.04], [-5.77, 9.616, 2.04], [-1.923, 7.693, 3.4], [1.923, 3.846, 3.4], [-1.923, 3.846, 3.4], [-5.77, 7.693, 3.4], [-9.616, 7.693, 3.4], [0.0, 3.846, 4.76], [-7.693, 7.693, 4.76], [3.846, 3.846, 4.76], [-3.846, 3.846, 4.76], [-3.846, 7.693, 4.76], [0.0, 5.764, 6.098], [-7.672, 9.617, 6.15], [0.021, 1.906, 6.132], [-3.872, 5.782, 6.111], [-7.714, 5.776, 6.144], [-1.933, 5.817, 7.426], [-1.93, 1.852, 7.454], [-5.786, 5.809, 7.493], [-9.593, 9.571, 7.512], [-5.764, 9.637, 7.572], [-1.967, 3.84, 8.674], [-5.782, 3.878, 8.827], [1.918, 3.794, 8.885], [-5.774, 7.693, 8.922], [-9.574, 7.71, 8.983], [-0.145, 3.7, 10.081], [-3.809, 3.818, 10.106], [-3.823, 7.77, 10.247], [-7.696, 11.492, 10.314], [-7.626, 7.721, 10.411], [-0.011, 5.69, 11.364], [-3.404, 5.748, 11.411], [-0.91, 1.832, 11.468], [-7.604, 5.728, 11.809], [-7.308, 9.633, 11.839], [1.589, 2.919, 12.29], [-1.692, 6.173, 12.991], [-4.366, 7.104, 13.213], [-7.498, 7.642, 13.283], [-5.493, 9.254, 13.407], [-3.779, 4.427, 13.419], [0.962, 5.613, 13.545], [-9.911, 7.739, 13.692], [-0.596, 1.124, 13.724], [-6.319, 5.006, 14.412], [-1.259, 3.904, 14.766], [-8.013, 9.984, 15.159], [-5.958, 7.902, 15.374], [0.669, 1.854, 15.572], [-0.6, 6.708, 15.531], [-3.575, 5.968, 16.032], [-8.742, 6.965, 16.232], [1.578, 4.728, 16.316], [-4.283, 8.352, 17.715], [-2.957, 3.423, 17.761], [-9.387, 9.728, 17.855], [-6.219, 6.456, 17.725], [-0.957, 5.249, 17.801], [-11.268, 7.785, 17.759], [-6.842, 9.028, 17.723], [-5.558, 3.932, 17.738], [-0.424, 2.667, 17.913], [-8.721, 7.108, 19.48], [-3.596, 5.855, 19.375], [1.518, 4.591, 19.519], [-6.654, 5.016, 19.994], [-1.554, 3.855, 20.064], [-7.809, 10.131, 19.991], [-5.736, 7.962, 20.483], [-0.649, 6.751, 20.533], [0.657, 1.597, 20.468], [-5.026, 5.427, 22.186], [0.027, 4.07, 22.25], [-6.355, 10.437, 22.231], [-3.09, 7.314, 22.212], [-1.945, 2.183, 22.149], [-8.33, 8.553, 22.146], [-7.606, 6.014, 22.352], [-2.487, 4.744, 22.506], [2.594, 3.453, 22.221]]}, "structure_relaxed_in_r2scan": {"lattice_angstrom": [[3.846, 3.846, 0.0], [-11.539, 7.693, 0.0], [4.148, -1.652, 38.985]], "species": ["Er", "Er", "Er", "Pt", "Pt", "Pt", "Er", "Er", "Er", "Pt", "Pt", "Si", "Pt", "Si", "Si", "Si", "Pt", "Si", "Er", "Si", "Pt", "Si", "Si", "Si", "Si", "Si", "Si", "Si", "Si", "Si", "Si", "Si", "Si", "Si", "Si", "Si", "Si", "Si", "Si", "Si", "Si", "Si", "Si", "Si", "Si", "Si", "Si", "Si", "Si", "Si", "Si", "Si", "Si", "Si", "Si", "Si", "Si", "Si", "Si", "Si", "Si", "Si", "Si", "Si", "Si", "Si", "Si", "Si", "Si", "Si", "Si", "Si", "Si", "Si", "Si", "Si", "Si", "Si", "Si", "Si", "Si", "Si", "Si", "Si", "Si", "Si", "Si", "Si", "Si", "Si", "Si", "Si", "Si", "Si", "Si", "Si", "Si", "Si", "Si", "Si", "Si", "Si", "Pt", "Pt", "Pt", "Er", "Pt", "Pt", "Si", "Si", "Pt", "Pt", "Pt", "Si", "Er", "Er", "Er", "Pt", "Pt", "Pt", "Er", "Er", "Er", "Pt", "Pt", "Pt", "Pt", "Pt", "Pt", "Pt", "Pt", "Pt", "Er", "Er", "Er", "Pt", "Pt", "Pt", "Er", "Er", "Er", "Pt", "Pt", "Pt", "Pt", "Pt", "Pt", "Pt", "Pt", "Pt"], "cartesian_positions_angstrom": [[-3.544, 3.064, -15.574], [1.69, 1.893, -15.393], [-4.736, 8.466, -15.306], [-1.425, 1.077, -14.576], [-2.694, 6.275, -14.592], [-7.656, 7.76, -14.447], [-0.761, 3.945, -14.296], [-5.475, 5.309, -14.045], [-6.955, 10.534, -13.934], [-3.211, 2.511, -12.896], [0.766, 1.733, -12.704], [-3.788, 7.375, -12.728], [-8.092, 5.868, -12.504], [1.63, 4.018, -12.553], [-8.729, 8.284, -12.377], [-1.728, 6.102, -12.412], [-0.688, 4.084, -11.43], [-0.363, 0.231, -11.218], [-6.184, 7.6, -11.29], [-3.156, 4.03, -11.064], [-3.663, 6.292, -10.548], [-7.824, 9.67, -10.31], [-3.764, 8.896, -10.238], [-0.073, 2.223, -10.062], [0.037, 5.872, -9.954], [-5.554, 5.725, -9.024], [-5.736, 9.518, -8.942], [1.89, 1.941, -8.823], [-2.001, 5.859, -8.819], [-1.905, 1.896, -8.655], [-5.82, 7.621, -7.557], [-9.619, 7.637, -7.564], [-5.733, 3.917, -7.481], [-1.954, 3.915, -7.45], [1.954, 3.798, -7.385], [3.893, 3.829, -6.108], [-3.866, 7.711, -6.168], [-7.709, 7.668, -6.152], [-0.016, 3.85, -6.105], [-3.849, 3.856, -6.088], [0.0, 1.923, -4.76], [-7.693, 5.77, -4.76], [-7.693, 9.616, -4.76], [0.0, 5.77, -4.76], [-3.846, 5.77, -4.76], [-5.77, 9.616, -3.4], [-1.923, 5.77, -3.4], [-5.77, 5.77, -3.4], [1.923, 1.923, -3.4], [-1.923, 1.923, -3.4], [-9.616, 7.693, -2.04], [-1.923, 7.693, -2.04], [-5.77, 7.693, -2.04], [1.923, 3.846, -2.04], [-1.923, 3.846, -2.04], [-3.846, 7.693, -0.68], [0.0, 3.846, -0.68], [-3.846, 3.846, -0.68], [-7.693, 7.693, -0.68], [3.846, 3.846, -0.68], [-7.693, 5.77, 0.68], [0.0, 5.77, 0.68], [-3.846, 5.77, 0.68], [-7.693, 9.616, 0.68], [0.0, 1.923, 0.68], [-1.923, 5.77, 2.04], [1.923, 1.923, 2.04], [-1.923, 1.923, 2.04], [-5.77, 5.77, 2.04], [-5.77, 9.616, 2.04], [-1.923, 7.693, 3.4], [1.923, 3.846, 3.4], [-1.923, 3.846, 3.4], [-5.77, 7.693, 3.4], [-9.616, 7.693, 3.4], [0.0, 3.846, 4.76], [-7.693, 7.693, 4.76], [3.846, 3.846, 4.76], [-3.846, 3.846, 4.76], [-3.846, 7.693, 4.76], [-0.007, 5.766, 6.104], [-7.668, 9.613, 6.15], [0.024, 1.908, 6.136], [-3.873, 5.78, 6.118], [-7.706, 5.773, 6.144], [-1.94, 5.821, 7.444], [-1.932, 1.865, 7.449], [-5.786, 5.804, 7.507], [-9.583, 9.565, 7.521], [-5.759, 9.62, 7.561], [-1.963, 3.844, 8.691], [-5.796, 3.874, 8.854], [1.929, 3.811, 8.869], [-5.778, 7.686, 8.937], [-9.569, 7.684, 8.98], [-0.116, 3.691, 10.076], [-3.818, 3.808, 10.113], [-3.841, 7.774, 10.28], [-7.686, 11.474, 10.304], [-7.636, 7.696, 10.414], [-0.037, 5.666, 11.374], [-3.387, 5.715, 11.429], [-0.873, 1.829, 11.434], [-7.589, 5.732, 11.841], [-7.342, 9.636, 11.822], [1.603, 2.896, 12.312], [-1.685, 6.115, 12.982], [-4.33, 7.129, 13.206], [-7.435, 7.646, 13.302], [-5.51, 9.284, 13.38], [-3.831, 4.449, 13.482], [1.004, 5.617, 13.522], [-9.871, 7.767, 13.67], [-0.579, 1.118, 13.688], [-6.337, 5.007, 14.48], [-1.308, 3.911, 14.827], [-7.981, 10.018, 15.157], [-5.918, 7.942, 15.342], [0.685, 1.927, 15.468], [-0.608, 6.636, 15.489], [-3.572, 5.983, 16.032], [-8.727, 7.003, 16.221], [1.572, 4.742, 16.305], [-4.294, 8.358, 17.657], [-2.956, 3.512, 17.655], [-9.384, 9.835, 17.741], [-6.24, 6.471, 17.688], [-0.902, 5.275, 17.802], [-11.192, 7.82, 17.669], [-6.852, 9.04, 17.663], [-5.571, 3.941, 17.645], [-0.455, 2.657, 17.84], [-8.719, 7.117, 19.416], [-3.598, 5.868, 19.322], [1.508, 4.601, 19.467], [-6.648, 4.997, 19.918], [-1.586, 3.853, 19.989], [-7.83, 10.148, 19.89], [-5.734, 7.975, 20.369], [-0.649, 6.758, 20.414], [0.646, 1.603, 20.322], [-4.981, 5.496, 22.067], [0.027, 3.988, 22.146], [-6.337, 10.402, 22.091], [-3.02, 7.359, 22.157], [-2.016, 2.181, 22.053], [-8.363, 8.566, 22.027], [-7.576, 6.049, 22.246], [-2.466, 4.769, 22.415], [2.618, 3.48, 22.12]]}}], "notes_on_the_results": {"notes": ["in all of its cells the two crystals have mixed, so the interface isn't abrupt: the barrier there is that of the mixed layer found, and not of the contact's own crystal and face, and the interface energy includes the heat of that reaction, as far as this thin cell and short search let it go", "the search could add or remove atoms at the chemical potentials given, as if from a reservoir, and the interface energy includes what that gained; had the two crystals been their only source, with pure elements left over, the same cells would give 0.20 J/m², or less if those elements reacted in turn"]}, "run_times": ["structure search with the learned potential PET-MAD, 2 runs (112 to 150 atoms): 388 to 641 s each on 16 vCPUs (AMD EPYC, Intel Xeon).", "r²SCAN relaxation in our DFT code, 2 runs (112 to 150 atoms): 210 to 306 s each on 16 vCPUs (AMD EPYC, Intel Xeon).", "r²SCAN single point in our DFT code (112 atoms): 211 s on 16 vCPUs (AMD EPYC).", "r²SCAN single point in our DFT code (150 atoms): 96 s on 16 vCPUs (AMD EPYC)."]}